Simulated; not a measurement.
{"formula": "Cu10Zn4FeGe5S20", "space_group": "C2", "property": "band gap", "method": {"name": "HSE06, without phonons or spin–orbit coupling", "program": "dft", "known_error": "In our tests on 44 magnetic insulators of 3d metals, HSE06 missed the measured gap, mostly an edge of absorption, by 0.7 eV on average, and was usually too wide."}, "notes": ["HSE06 can open a false gap in a magnetic chalcogenide, pnictide or intermetallic compound of V, Cr, Fe, Co or Ni that is really a metal, or make a real gap far too wide: in one of our tests three times the measured one.", "The remaining notes are on the crystal's structure and ground state.", "r²SCAN can choose the wrong magnetic order, or give one to a crystal that really has none."], "structure": {"cell": {"a": 11.836, "b": 5.285, "c": 23.651, "beta": 90.05}, "sites": [["Cu", "4c", 0.0011, -0.0006, 0.2501], ["Cu", "4c", 0.0981, 0.5, 0.8506], ["Cu", "4c", 0.1008, 0.4996, 0.35], ["Cu", "4c", 0.1986, 0.9981, 0.9506], ["Cu", "4c", 0.2003, 0.9997, 0.4499], ["Zn", "4c", 0.0996, 0.9994, 0.6], ["Zn", "4c", 0.2015, 0.4994, 0.2], ["Fe", "2a", 0, 0.4997, 0], ["Ge", "2b", 0, 0.4994, 0.5], ["Ge", "4c", 0.1013, 0.9996, 0.1001], ["Ge", "4c", 0.1989, 0.4992, 0.7001], ["S", "4c", 0.0483, 0.2421, 0.1741], ["S", "4c", 0.0491, 0.2569, 0.6769], ["S", "4c", 0.0483, 0.7553, 0.9239], ["S", "4c", 0.0535, 0.7414, 0.4262], ["S", "4c", 0.1453, 0.741, 0.7741], ["S", "4c", 0.1511, 0.7571, 0.2769], ["S", "4c", 0.1517, 0.2457, 0.0261], ["S", "4c", 0.15, 0.2571, 0.523], ["S", "4c", 0.2475, 0.2413, 0.3737], ["S", "4c", 0.2484, 0.2561, 0.877]], "relaxed_in": "r²SCAN", "starting_structure": "a calculated one from the Alexandria database"}, "values": {"band_gap_eV": 1.74, "gap_type": null, "least_direct_gap_eV": null}, "ground_state": {"method": "r²SCAN", "program": "dft", "energy_above_hull_meV_per_atom": 4, "band_gap_eV": 0.8, "magnetic_order": "antiferromagnetic"}, "notes_on_the_results": {"notes": ["Whether the gap is direct is left open, since the calculated cell, of 80 atoms, is nearly 10 copies of a smaller one, whose bands it folds together."]}, "run_times": {"this_property": ["HSE06 single point with band energies (80 atoms, 6 k-points, bands at 3 k-points, spin-polarised): 8.5 min on 32 vCPUs (AMD EPYC)."]}}